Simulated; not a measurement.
{"material": "amorphous SiO₂/largely crystalline HfO₂ with an oxide layer of 75% Te and 25% Ga", "family": "dipole layers between amorphous silica and largely crystalline hafnia", "design": {"dopant": "Ga", "codopant": "Te", "share": 75}, "added_cations_1e14_per_cm2": {"Ga": 1.81, "Te": 5.44}, "method": "Learned potentials made this structure. NEP89 quenched the two films, and PET-MAD relaxed them, and then, with every mass set to 25 u, melted the middle of the stack at 5000 K, held it at 3200 K for 4.5 ps, cooled it to 1400 K in 9 ps and then to 100 K, and relaxed it. r²SCAN at 500 eV (PAW, Γ point, dipole correction) then relaxed it for up to 12 steps, towards 0.12 eV/Å. Atoms tagged 0 stayed where the potentials put them, and those tagged 2 moved as one body. The undoped stacks' and crystalline oxides' values were calculated beforehand in the DFT code, with the same PAW files. A threshold shift is the vacuum step of a blank, which is the same stack with a layer of HfO₂, less this stack's.", "check_against_measurements": "This method missed its check: for six elements, differences between mean shifts were 0.32 V off, where 0.25 was allowed and predicting no change gives 0.44. That supports a large change's direction, and not its size. The other quantities are unchecked. No measured shift was compared for Ga. No measured shift was compared for Te.", "limits": "There is no silicon channel, gate metal or fixed charge, and the layer was put at the interface by hand. The potentials have no explicit long-range electrostatics. PET-MAD's energies favour large dipoles more than r²SCAN's do, so it probably exaggerates differences between layers. The slab's free faces can set its gap. The melt's height is fixed by an assumed volume for each oxide, which the added thickness mostly repeats.", "note": "This is one small glass. Its step scatters from glass to glass by 0.6 to 1.2 V, depending on the layer, so only the mean of many is a prediction. A state's shares are as the DFT code divides it among the atoms, and another division would give other shares.", "zero_of_the_shifts": "The blank only adds HfO₂ to HfO₂, which should shift nothing, yet its vacuum step lies 0.26 ± 0.05 V from that of the stack with no layer, for an unknown cause. So the zero of these shifts is unsure by about that much, and those from the blank were mostly more negative than the measured ones.", "threshold_shift_of_all_cells_V": {"mean": -0.64, "standard_error": 0.068, "cells": 127, "mean_from_the_stack_with_no_layer": -0.374}, "r2SCAN": {"vacuum_step_hafnia_less_silica_eV": -0.784, "slab_gap_eV": 3.359, "highest_filled_state_shares": {"O": 0.94, "Si": 0.0, "Hf": 0.05, "Te": 0.01, "Ga": 0.0}, "lowest_empty_state_shares": {"O": 0.44, "Si": 0.01, "Hf": 0.05, "Te": 0.47, "Ga": 0.02}, "threshold_shift_V": -0.505, "largest_force_left_eV_per_angstrom": 0.314, "dopants": {"Ga": {"effective_coordination_number": 3.83, "oxygen_bond_angstrom": 1.84, "share_of_its_oxygens_on_Si": 0.12, "share_of_its_oxygens_on_Hf": 0.25}, "Te": {"effective_coordination_number": 3.14, "oxygen_bond_angstrom": 1.908, "share_of_its_oxygens_on_Si": 0.25, "share_of_its_oxygens_on_Hf": 0.5}}, "Si_O_Si_bridges": 45, "oxygens_on_one_Si": 6, "O_O_bonds": 0}, "structure_from_the_learned_potentials": {"cell_angstrom": [10.5, 10.5, 30.0], "elements": "O O O Si O Si Si Si Si O O O Si O O Si O O Si O Si O O Si O Si O Si O Si O O O O O Si O O Si O Si O O O O O O Si O O O O O O O Si O Si Si Si Si O Si O O O O O Si O O O O Hf O Hf Hf O O O O O O O O O Hf Hf O O O Hf O Hf O O O O Hf O Hf O O O Hf O Hf Hf O O O O Hf Hf Hf O Hf Hf O Hf O O O Hf Hf Hf O O O Hf O Hf O O O O O O O O Hf O O O O O O Te O O O O O O O O O Te Te Ga O O Te O Ga Te Te", "tags": "10100111100101111100001100001000111111010101001000010001111010110101010022122122122221112121112222212211211121221221111211112212122111212111122211111111111111111111111", "positions_angstrom": [[2.689, 5.28, 10.546], [8.64, 5.703, 7.732], [2.452, 9.866, 9.349], [5.654, 4.928, 6.923], [6.681, 10.021, 9.032], [5.991, 0.998, 9.323], [1.063, 7.227, 14.085], [2.617, 6.462, 11.657], [1.538, 4.736, 9.507], [6.353, 4.644, 8.369], [8.553, 8.902, 7.614], [2.599, 2.175, 11.775], [1.719, 0.686, 8.714], [7.84, 1.229, 12.225], [8.439, 6.532, 12.209], [9.063, 0.231, 11.698], [4.636, 0.89, 10.284], [10.384, 1.286, 11.9], [2.967, 1.622, 6.144], [2.766, 3.223, 5.833], [8.082, 9.222, 9.112], [2.188, 3.916, 8.202], [7.496, 7.864, 9.797], [1.043, 2.261, 11.19], [8.873, 7.211, 5.585], [7.969, 4.474, 8.579], [9.904, 9.843, 5.573], [2.728, 4.519, 6.787], [4.717, 8.763, 14.404], [0.227, 0.651, 6.114], [0.451, 7.987, 6.955], [4.494, 1.259, 5.651], [7.399, 3.952, 12.192], [9.01, 10.161, 10.122], [8.404, 4.775, 10.09], [3.066, 8.37, 9.478], [1.119, 1.601, 9.776], [6.007, 8.604, 11.886], [8.563, 2.838, 6.191], [4.142, 0.37, 12.907], [8.208, 5.837, 6.162], [6.898, 2.136, 10.094], [2.876, 1.287, 7.738], [5.33, 2.508, 12.176], [8.455, 3.114, 7.805], [5.592, 3.574, 6.057], [9.256, 5.086, 17.447], [9.53, 8.482, 6.401], [0.432, 0.506, 7.73], [6.58, 5.996, 6.114], [1.726, 0.815, 5.452], [2.255, 7.786, 10.761], [4.114, 5.325, 7.048], [0.811, 6.047, 8.741], [7.326, 1.817, 5.776], [8.615, 7.842, 13.218], [7.038, 1.344, 17.009], [4.116, 1.491, 11.75], [6.053, 7.641, 10.542], [1.43, 6.865, 7.489], [6.903, 2.471, 11.698], [1.761, 5.754, 6.338], [7.628, 5.38, 11.392], [0.703, 3.797, 10.624], [8.563, 4.352, 5.506], [6.206, 6.066, 10.953], [5.712, 1.647, 7.89], [4.673, 8.057, 9.737], [5.797, 2.002, 6.319], [8.912, 9.306, 12.5], [2.737, 7.598, 8.119], [9.898, 2.016, 5.81], [8.267, 3.084, 22.734], [9.741, 10.082, 24.119], [3.977, 6.716, 12.485], [9.743, 3.083, 24.119], [1.904, 8.332, 23.016], [6.817, 8.355, 20.955], [0.537, 4.831, 24.487], [3.017, 6.582, 22.731], [7.375, 6.572, 19.102], [5.738, 6.584, 22.537], [8.596, 1.334, 24.548], [3.345, 4.833, 24.545], [8.265, 6.586, 22.735], [9.992, 7.56, 14.033], [5.338, 3.191, 20.47], [2.894, 1.354, 19.15], [0.536, 8.333, 24.49], [5.757, 8.209, 16.956], [5.737, 10.083, 22.538], [5.512, 10.248, 20.366], [1.903, 8.678, 14.022], [0.768, 6.573, 20.38], [0.49, 3.082, 22.531], [5.785, 1.332, 24.494], [3.019, 3.083, 22.731], [8.596, 8.335, 24.548], [4.491, 3.082, 24.121], [4.143, 3.052, 18.798], [7.154, 1.334, 23.023], [3.344, 1.334, 24.544], [9.812, 5.122, 20.248], [6.958, 10.009, 18.972], [7.156, 4.834, 23.021], [1.439, 6.329, 12.78], [8.197, 4.663, 19.172], [0.613, 9.883, 20.379], [0.488, 10.082, 22.532], [6.985, 4.75, 20.866], [0.488, 6.583, 22.532], [8.597, 4.835, 24.547], [8.174, 8.472, 19.369], [7.152, 8.334, 23.024], [1.906, 4.831, 23.016], [1.414, 1.408, 20.809], [5.67, 6.436, 20.394], [1.564, 2.65, 16.438], [2.726, 4.059, 15.664], [4.488, 10.082, 24.122], [1.822, 8.261, 20.914], [4.713, 0.457, 18.548], [1.724, 4.809, 20.869], [5.186, 2.129, 17.358], [1.905, 1.333, 23.015], [9.741, 6.583, 24.119], [0.748, 9.147, 16.422], [5.785, 4.832, 24.492], [4.496, 4.911, 20.813], [4.488, 6.581, 24.122], [5.74, 3.082, 22.537], [7.988, 1.291, 18.937], [1.404, 0.957, 15.106], [1.325, 6.448, 15.485], [3.343, 8.333, 24.543], [5.345, 3.236, 15.649], [0.536, 1.334, 24.487], [9.342, 10.44, 19.662], [4.651, 6.127, 18.534], [6.86, 1.363, 20.78], [0.49, 3.28, 20.339], [3.016, 10.083, 22.732], [8.265, 10.084, 22.735], [5.784, 8.333, 24.496], [9.167, 2.813, 19.623], [4.192, 1.354, 20.798], [4.637, 8.383, 19.711], [4.198, 8.858, 12.622], [10.299, 2.968, 15.53], [9.497, 1.196, 17.3], [6.688, 3.158, 18.751], [1.835, 10.184, 18.872], [1.369, 2.807, 18.497], [8.925, 0.224, 15.011], [0.902, 6.645, 18.308], [9.871, 8.072, 20.326], [7.469, 7.777, 14.338], [8.618, 1.99, 15.666], [4.173, 7.804, 17.926], [5.914, 7.614, 15.206], [8.896, 8.51, 17.455], [3.182, 1.507, 16.922], [2.271, 9.887, 15.589], [4.969, 6.005, 15.45], [9.586, 9.929, 16.55], [10.223, 6.651, 16.836], [4.301, 4.441, 14.658]]}, "structure_after_r2SCAN": {"cell_angstrom": [10.5, 10.5, 30.0], "elements": "O O O Si O Si Si Si Si O O O Si O O Si O O Si O Si O O Si O Si O Si O Si O O O O O Si O O Si O Si O O O O O O Si O O O O O O O Si O Si Si Si Si O Si O O O O O Si O O O O Hf O Hf Hf O O O O O O O O O Hf Hf O O O Hf O Hf O O O O Hf O Hf O O O Hf O Hf Hf O O O O Hf Hf Hf O Hf Hf O Hf O O O Hf Hf Hf O O O Hf O Hf O O O O O O O O Hf O O O O O O Te O O O O O O O O O Te Te Ga O O Te O Ga Te Te", "tags": "10100111100101111100001100001000111111010101001000010001111010110101010022122122122221112121112222212211211121221221111211112212122111212111122211111111111111111111111", "positions_angstrom": [[2.76, 5.287, 10.483], [8.64, 5.703, 7.732], [2.448, 9.864, 9.351], [5.654, 4.928, 6.923], [6.681, 10.021, 9.032], [6.006, 1.001, 9.32], [1.161, 7.111, 14.05], [2.699, 6.444, 11.62], [1.561, 4.743, 9.506], [6.353, 4.644, 8.369], [8.553, 8.902, 7.614], [2.641, 2.152, 11.775], [1.719, 0.686, 8.714], [7.881, 1.205, 12.205], [8.569, 6.497, 12.182], [9.117, 0.224, 11.68], [4.654, 0.894, 10.268], [10.427, 1.288, 11.882], [2.967, 1.622, 6.144], [2.766, 3.223, 5.833], [8.082, 9.222, 9.112], [2.188, 3.916, 8.202], [7.511, 7.857, 9.783], [1.089, 2.267, 11.192], [8.873, 7.211, 5.585], [7.969, 4.474, 8.579], [9.904, 9.843, 5.573], [2.728, 4.519, 6.787], [4.864, 8.792, 14.372], [0.227, 0.651, 6.114], [0.451, 7.987, 6.955], [4.494, 1.259, 5.651], [7.454, 3.938, 12.186], [9.023, 10.169, 10.098], [8.438, 4.757, 10.078], [3.084, 8.372, 9.473], [1.145, 1.631, 9.762], [6.033, 8.637, 11.841], [8.563, 2.838, 6.191], [4.246, 0.361, 12.881], [8.208, 5.837, 6.162], [6.926, 2.132, 10.084], [2.876, 1.287, 7.738], [5.375, 2.505, 12.16], [8.455, 3.114, 7.805], [5.592, 3.574, 6.057], [10.025, 4.689, 17.256], [9.53, 8.482, 6.401], [0.432, 0.506, 7.73], [6.58, 5.996, 6.114], [1.726, 0.815, 5.452], [2.293, 7.781, 10.762], [4.114, 5.325, 7.048], [0.811, 6.047, 8.741], [7.326, 1.817, 5.776], [8.754, 7.824, 13.173], [7.671, 1.264, 16.848], [4.16, 1.484, 11.738], [6.074, 7.631, 10.536], [1.43, 6.865, 7.489], [6.948, 2.455, 11.69], [1.761, 5.754, 6.338], [7.698, 5.37, 11.394], [0.756, 3.813, 10.648], [8.563, 4.352, 5.506], [6.274, 6.067, 10.984], [5.712, 1.647, 7.89], [4.694, 8.036, 9.721], [5.797, 2.002, 6.319], [9.026, 9.277, 12.442], [2.737, 7.598, 8.119], [9.898, 2.016, 5.81], [8.973, 2.958, 22.565], [10.447, 9.957, 23.95], [4.053, 6.715, 12.439], [10.448, 2.958, 23.95], [2.609, 8.207, 22.846], [7.562, 8.184, 20.763], [1.243, 4.706, 24.317], [3.722, 6.457, 22.562], [8.102, 6.414, 18.869], [6.444, 6.459, 22.368], [9.302, 1.209, 24.378], [4.05, 4.708, 24.376], [8.971, 6.461, 22.566], [10.127, 7.573, 14.015], [6.022, 3.089, 20.324], [3.559, 1.289, 19.003], [1.242, 8.208, 24.32], [5.988, 8.282, 16.898], [6.442, 9.958, 22.369], [6.147, 10.183, 20.242], [2.153, 8.44, 14.187], [1.482, 6.411, 20.223], [1.196, 2.957, 22.362], [6.491, 1.207, 24.325], [3.725, 2.958, 22.561], [9.302, 8.21, 24.378], [5.196, 2.956, 23.952], [4.806, 2.955, 18.662], [7.86, 1.209, 22.854], [4.049, 1.208, 24.375], [10.501, 4.998, 20.075], [7.571, 9.963, 18.886], [7.861, 4.708, 22.852], [1.513, 6.251, 12.727], [8.866, 4.499, 19.03], [1.287, 9.741, 20.145], [1.193, 9.956, 22.363], [7.698, 4.643, 20.71], [1.194, 6.458, 22.363], [9.303, 4.71, 24.377], [8.808, 8.398, 19.074], [7.858, 8.209, 22.855], [2.612, 4.706, 22.846], [2.087, 1.255, 20.629], [6.414, 6.334, 20.237], [2.086, 2.445, 16.333], [3.175, 3.95, 15.558], [5.193, 9.957, 23.953], [2.485, 8.137, 20.729], [5.336, 0.374, 18.408], [2.418, 4.653, 20.709], [5.813, 2.034, 17.19], [2.61, 1.208, 22.846], [10.447, 6.458, 23.949], [1.002, 8.912, 16.524], [6.491, 4.707, 24.322], [5.225, 4.816, 20.689], [5.194, 6.456, 23.952], [6.446, 2.957, 22.368], [8.635, 1.185, 18.752], [1.873, 0.622, 15.228], [1.35, 6.132, 15.367], [4.049, 8.208, 24.374], [5.89, 3.29, 15.561], [1.242, 1.208, 24.317], [10.016, 10.304, 19.412], [5.325, 6.077, 18.448], [7.524, 1.288, 20.633], [1.14, 3.149, 20.206], [3.721, 9.958, 22.562], [8.971, 9.959, 22.565], [6.49, 8.208, 24.327], [9.809, 2.668, 19.545], [4.841, 1.273, 20.67], [5.258, 8.301, 19.707], [4.26, 8.869, 12.621], [10.991, 2.824, 15.122], [10.151, 1.225, 17.058], [7.356, 3.057, 18.59], [2.526, 10.071, 18.636], [1.978, 2.664, 18.365], [9.441, 0.301, 14.752], [1.758, 6.238, 18.149], [10.631, 7.906, 19.815], [7.583, 7.794, 14.242], [9.275, 2.045, 15.472], [4.587, 7.708, 18.013], [6.088, 7.66, 15.183], [8.98, 8.623, 17.12], [3.816, 1.478, 16.756], [2.612, 9.542, 15.804], [5.206, 6.019, 15.388], [9.914, 9.877, 16.285], [10.804, 6.401, 16.97], [4.727, 4.393, 14.6]]}, "run_times": ["melt and quench of 2 cells with the learned potential PET-MAD, 64 runs (167 atoms): 2,304 to 5,700 s each on 4 vCPUs (AMD EPYC, Intel Xeon).", "r²SCAN relaxation, 128 runs (167 atoms): 124 to 1,288 s each on 16 vCPUs (AMD EPYC, Intel Xeon).", "HSE06 single point, 3 runs (167 atoms): 437 to 602 s each on 16 vCPUs (AMD EPYC)."]}